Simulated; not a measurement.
{"formula": "BaO2", "space_group": "I4/mmm", "property": "point defect", "of": {"defect": "Cl on O's site"}, "method": {"name": "HSE06 supercell at one k-point, with the atoms held where r²SCAN left them after a search in PBEsol, and corrected for its size", "program": "VASP 6.6.1, with our DFT code for the band gap and the permittivities, and pydefect 0.10.1 for the correction", "known_error": "Twenty donors' levels were 0.13 eV from measured ones on average, but the eight deeper than 0.1 eV were 0.3 off and the worst 1.2."}, "notes": ["Charges from +1 to −1 were calculated, in a supercell of 48 atoms whose images lie 10.3 Å apart. There, at one mean-value k-point, away from Γ, VASP relaxed ten defect structures with PBEsol, and then, with r²SCAN, the best at each charge that the defect held. A relaxation stops, often at its first step in the second functional, once it is predicted to gain under 4 meV more in the first or 8 meV in the second, and that gain is counted. One that runs out of steps may have up to 50 meV left. The size correction (after Kumagai and Oba) uses a static permittivity of 13.0 to 14.5 by axis.", "Only the nearest neighbours are listed, so longer bonds may be left out.", "The remaining notes are on the crystal's structure and ground state.", "The gap in r²SCAN is typically 20 to 30% too narrow, by our tests."], "caution": "Some of these results are doubtful; see the notes after them.", "values": {"host_band_gap_eV": 3.82, "stable_charges": [1, -1], "further_charges_may_be_stable": true, "transition_levels": [{"charges": "+1/-1", "above_valence_band_eV": 1.9, "below_conduction_band_eV": 1.92}]}, "structure": {"cell": {"a": 3.81, "c": 6.858}, "sites": [["Ba", "2a", 0, 0, 0], ["O", "4e", 0, 0, 0.3921]], "relaxed_in": "r²SCAN", "starting_structure": "a measured one from the Crystallography Open Database"}, "ground_state": {"method": "r²SCAN", "program": "our DFT code", "energy_above_hull_meV_per_atom": 0, "magnetic_order": "none"}, "notes_on_the_results": {"notes": ["VASP then ran HSE06 on three of the defect's structures and on the perfect cell, with the atoms held. Those are the states that were stable in r²SCAN or might become so, and the hybrid hasn't tested any other charge. The valence-band top is the perfect cell's highest level, moved by r²SCAN's step from its k-point to the true top, and the gap of 3.8 eV is HSE06's by our DFT code.", "As the Fermi level rises through the gap, the defect's charge goes from +1 to −1. (+1/−1) lies 1.90 eV above the valence-band top and 1.92 eV below the conduction-band bottom. It takes more than one electron at once, but there the charge 0 lies 0.10 eV higher, so near that a negative U isn't shown.", "Counting from the valence-band top, the study from r²SCAN's energies, in the same gap, has (+1/0) at 1.71 eV; (0/−1) at 1.91 eV.", "At a charge of +1, it has 5 Ba at 2.92 to 3.08 Å and 5 O at 3.34 to 3.54 Å, where O had 5 O at 1.48 to 3.33 Å and 5 Ba at 2.69 to 2.79 Å, and lies 0.3 Å off the site, and one O atom has moved 2.5 Å away from the defect's site. At a charge of −1, it has 1 O at 2.47 Å and 4 Ba at 2.78 to 2.98 Å, where O had 1 O at 1.48 Å and 4 Ba at 2.69 to 2.79 Å, and lies 0.3 Å off the site, and 2 O atoms have moved 0.8 to 1.0 Å off their sites.", "At a charge of −1, HSE06 leaves a force of 1.2 eV/Å, net of any in the perfect cell, on an atom, so that state might gain up to some tenths of an eV by relaxing.", "Not every starting structure settled in the search for a distortion that traps a hole at a charge of −1, so a lower state at a charge of 0 may have been missed.", "HSE06 often makes so wide a gap too narrow, by a few tenths of an eV or, in the widest, by over 2 eV, so levels may lie further from one edge or both than is given, and one just inside the true gap may be missed.", "The remaining notes are on the crystal's structure and ground state.", "Learned potentials relaxed some other structures of this formula and put them higher, and DFT didn't calculate them, so one may still be lower."]}, "run_times": {"this_property": ["Our DFT code, r²SCAN single point (3 atoms, 200 k-points): 3 s on 4 vCPUs (Intel Xeon).", "Our DFT code, HSE06 single point with band energies (3 atoms, 6×6×6 k-mesh, bands at 1 k-point): 5 s on 16 vCPUs (AMD EPYC).", "Our DFT code, r²SCAN single point with band energies (3 atoms, 432 k-points, bands at 4 k-points): 2 s on 4 vCPUs (AMD EPYC).", "Our DFT code, r²SCAN DFPT Γ-point phonons, permittivity and Born charges with their ground state (3 atoms, 7×7×7 k-mesh, 7×7×7 k-mesh for the density and further k-points of its own for the field's response): 7 s on 4 vCPUs (AMD EPYC).", "pydefect, finite-size charge corrections, 23 runs: 2 to 3 s each on 4 vCPUs, summing to 56 s.", "Its runs, timed or not, include those on the perfect crystal, and the semilocal search for the defect's structures."]}}